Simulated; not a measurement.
{"formula": "Sc2CrPd9", "space_group": "P4/mmm", "property": "relaxed structure and formation energy", "method": {"name": "r²SCAN", "program": "dft", "known_error": "On magnetic metals in our tests, it missed measured formation enthalpies by 0.08 eV per atom and volumes by 2% on average. Its competing phases and elements may have used any of our builds. Put on one zero, their energies agreed within 0.13 meV per atom in nine of ten, but about one magnetic run in fifty ended in another state."}, "notes": ["A learned potential took the relaxation's first steps, and DFT finished it. No distortion of lower symmetry was looked for, except any that an order of spins or orbitals brings, so the crystal may be unstable against one.", "The hull is built from a list of measured and predicted phases of these elements, in the same method. Most of those were relaxed by a learned potential and then loosely by DFT, which in a few left the potential's cell as it was.", "In our tests the cohesive energies of 22 transition metals missed by 0.4 eV per atom on average, and a compound carries its elements' errors in proportion.", "The states at the Fermi level are averaged over about 0.1 eV.", "A label such as Pd1 counts that element's sites, in the structure's order.", "Our list of phases has no other structure of this formula, so none was compared.", "r²SCAN puts the magnetic metals Cr, Fe and Co too low in energy beside many of their compounds, so one that has been made can seem unstable, most of all where that element is among its competing phases. In our tests, the formation energies of CoSb, Co₂P, Zr₂Co, HfCo₂, FeGe, FeSi and Cr₃Si lay about 0.1 to 0.2 eV per atom above measured ones, but those of Pt's alloys with Cr or Fe (CrPt₃, FePt, FePt₃ and Fe₃Pt) lay about as far below.", "r²SCAN can give a metal moments that are too large, or that the real one lacks, and can choose the wrong order."], "structure": {"cell": {"a": 3.946, "c": 11.874}, "sites": [["Sc", "2g", 0, 0, 0.3317], ["Cr", "1a", 0, 0, 0], ["Pd", "1c", 0.5, 0.5, 0], ["Pd", "2e", 0, 0.5, 0.5], ["Pd", "2h", 0.5, 0.5, 0.3314], ["Pd", "4i", 0, 0.5, 0.1629]], "relaxed_in": "r²SCAN", "before_relaxation": {"source": "a calculated one from the Alexandria database", "space_group": "P4/mmm", "cell": {"a": 3.971, "c": 11.948}, "sites": [["Sc", "2g", 0, 0, 0.3312], ["Cr", "1a", 0, 0, 0], ["Pd", "1c", 0.5, 0.5, 0], ["Pd", "2e", 0, 0.5, 0.5], ["Pd", "2h", 0.5, 0.5, 0.3304], ["Pd", "4i", 0, 0.5, 0.1608]]}}, "values": {"formation_energy_eV_per_atom": -0.622, "energy_above_hull_meV_per_atom": 9, "cohesive_energy_eV_per_atom": 4.66, "band_gap_eV": 0.0, "states_at_fermi_level_per_eV_per_atom": 0.78, "unenhanced_sommerfeld_coefficient_mJ_per_K2_per_mol_of_atoms": 1.83, "density_g_per_cm3": 9.88, "volume_Å3_per_atom": 15.41, "magnetic_order": "antiferromagnetic", "kind_of_order_is_decided_in_this_method": true, "net_moment_μB_per_formula_unit": 0.0, "dimensions_of_bonding": 3, "is_polar": false, "nearest_neighbours_Å": {"Cr–Pd": 2.76, "Pd–Pd": 2.76, "Sc–Pd": 2.79}, "neighbours": {"Sc": "12 Pd (4 at 2.79 and 8 at 2.81 Å) [cuboctahedron]", "Cr": "12 Pd (8 at 2.76 and 4 at 2.79 Å) [cuboctahedron]", "Pd1": "8 Pd at 2.76 Å and 4 Cr at 2.79 Å [cuboctahedron]", "Pd2": "8 Pd (4 at 2.79 and 4 at 2.81 Å) and 4 Sc at 2.81 Å [cuboctahedron]", "Pd3": "4 Sc at 2.79 Å and 8 Pd at 2.81 Å [cuboctahedron]", "Pd4": "2 Cr at 2.76 Å, 8 Pd (2 at 2.76, 4 at 2.79 and 2 at 2.81 Å) and 2 Sc at 2.81 Å [cuboctahedron]"}, "shortest_distances_of_other_pairs_Å": {"Sc–Cr": 3.94, "Sc–Sc": 3.95, "Cr–Cr": 3.95}, "lowest_mixture_of_other_formulas": [{"formula": "ScPd3", "space_group": "Pm-3m", "share_of_atoms": 0.667, "formation_energy_eV_per_atom": -0.867, "structure_is_from": "the Materials Project"}, {"formula": "CrPd3", "space_group": "Pm-3m", "share_of_atoms": 0.333, "formation_energy_eV_per_atom": -0.161, "structure_is_from": "the Materials Project"}], "energy_above_that_mixture_meV_per_atom": 9}, "notes_on_the_results": {"notes": ["The formation energy is relative to hcp Sc (ferromagnetic in r²SCAN, unlike the real metal; the moments lower that metal by about 40 meV per Sc atom), antiferromagnetic bcc Cr and fcc Pd (ferromagnetic in r²SCAN, unlike the real metal; the moments lower that metal by about 10 meV per Pd atom)."]}, "run_times": {"relaxation_and_ground_state": ["The learned potential PET-OMat, first guess at the structure, which DFT may not use (12 atoms): 8 s on 4 vCPUs (AMD EPYC).", "r²SCAN single point, 2 runs (12 atoms, spin-polarised): 13 s (50 k-points) and 21 s (256 k-points, light settings) on 4 vCPUs (AMD EPYC).", "r²SCAN single point, 7 runs (spin-polarised): from 14 s (24 atoms, 128 k-points, light settings) to 28 s (24 atoms, 243 k-points) on 16 vCPUs (AMD EPYC), summing to 2.2 min.", "r²SCAN relaxation, 2 runs (spin-polarised): 18 s (12 atoms, 196 k-points, 5 steps) and 29 s (24 atoms, 100 k-points, 4 steps) on 16 vCPUs (AMD EPYC).", "r²SCAN single point with band energies (24 atoms, 243 k-points, bands at 65 k-points, spin-polarised): 84 s on 16 vCPUs (AMD EPYC).", "Together these used 73 vCPU-minutes."]}}